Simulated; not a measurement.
{"formula": "NaRa3PdO6", "space_group": "R-3c", "property": "electric field gradients and quadrupole couplings", "method": {"name": "r²SCAN", "program": "dft", "known_error": "In our tests on 74 crystals, none a known magnet or with a U, 83 quadrupole couplings lay typically 10% from the measured ones, but small ones can be far off, and in four salts with nearly degenerate d orbitals Fe's Mössbauer splittings were mostly 1.6 to 3 times too large."}, "notes": ["The gradients are for atoms at rest. Vzz is the tensor's principal value of largest size. A coupling is the size of eQVzz/h, for the isotope's tabulated quadrupole moment Q (Stone, IAEA, INDC(NDS)-0833, 2021).", "We haven't compared a gradient at Ra with measurement, so the known error doesn't cover it.", "The gradients are those of the magnetic state, whose order, uneven filling of the orbitals or slight distortion can give a site a gradient or an asymmetry that the structure's symmetry forbids. Where it makes a site's atoms differ, the largest is given. An NQR line leaves out the hyperfine field of that order, which would split it.", "The values leave out spin–orbit coupling.", "The remaining notes are on the crystal's structure and ground state.", "Nearly all the compounds of Ra from which the hull is built are copies of like elements' compounds, so a missing competing phase is likelier than usual.", "Without a U, r²SCAN can turn an insulating oxide or halide with moments into a metal.", "r²SCAN can give a metal moments that are too large, or that the real one lacks, and can choose the wrong order."], "caution": "Some of these results are doubtful; see the notes after them.", "values": {"sites": {"Na": {"Vzz_1e21_V_per_m2": -1.73, "asymmetry": 0.0, "Vzz_axis": "along c", "isotope": "23Na", "quadrupole_coupling_size_MHz": 4.35, "highest_NQR_line_MHz": 2.18}, "Ra": {"Vzz_1e21_V_per_m2": -28.0, "asymmetry": 0.85}, "Pd": {"Vzz_1e21_V_per_m2": null}, "O": {"Vzz_1e21_V_per_m2": 11.4, "asymmetry": 0.21, "isotope": "17O", "quadrupole_coupling_size_MHz": 7.03, "highest_NQR_line_MHz": 2.09}}}, "structure": {"cell": {"a": 10.347, "c": 12.099}, "sites": [["Na", "6a", 0, 0, 0.25], ["Ra", "18e", 0.3586, 0, 0.25], ["Pd", "6b", 0, 0, 0], ["O", "36f", 0.0166, 0.1651, 0.4007]], "relaxed_in": "r²SCAN", "starting_structure": "a guess, made by putting other elements into another crystal's structure, with its cell estimated from like compounds, by learned potentials and a fit to DFT's volumes"}, "ground_state": {"method": "r²SCAN", "program": "dft", "energy_above_hull_meV_per_atom": 0, "magnetic_order": "ferromagnetic"}, "notes_on_the_results": {"notes": ["In 10²¹ V/m², Vzz comes out as −4.38 (asymmetry 0.00) at Pd. That isn't given as a value, since it's what is left of large parts that cancel, on which our codes have disagreed.", "At Ra and O, a coarser mesh of k-points may change the gradient by up to a quarter, or by 0.04 × 10²¹ V/m² where it is small.", "Where the asymmetry is near 1, Vzz's sign and axis say little.", "The remaining notes are on the crystal's structure and ground state.", "The Pd ions lie on a symmetry axis and, by a rough count from the net moment, may have their d level partly filled. Uniform strains that split it led to no clearly lower state, but no run started from a Jahn–Teller distortion that alternates from ion to ion. So r²SCAN could have missed a gap that needs such a distortion, or an order of the orbitals or charges.", "The ground state's Fermi level lies about 0.2 eV below a gap of about 2.1 eV, with 2 holes between them for every 22 atoms."]}, "run_times": {"this_property": ["r²SCAN single point with electric field gradients, 2 runs (22 atoms, spin-polarised): 37 s (256 k-points) and 2.7 min (540 k-points) on 16 vCPUs."]}}